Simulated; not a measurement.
{"molecule": "IrHF2", "what": "How difluorohydridoiridium ionises, takes up an electron and breaks into ions, in the gas", "formula": "HF2Ir", "about": "Each species is calculated as one molecule in vacuum, in its lowest form found. Molecules are chosen to fill series, and some have never been made.", "series": ["The ions of MHF2, in the gas", "The ions of IrF2X, in the gas", "The ions of IrHₙF2, in the gas", "The ions of IrH₃₋ₙFₙ, in the gas", "The ions of IrHFₙ, in the gas", "Ions by the loss of H from MHF2, in the gas", "Ions by the loss of X from IrF2X, in the gas", "Ions by the loss of H from IrH₃₋ₙFₙ, in the gas", "Ions by the loss of H from IrHFₙ, in the gas", "Ions by the loss of F from MHF2, in the gas", "Ions by the loss of F from IrF2X, in the gas", "Ions by the loss of F from IrHₙF2, in the gas", "Ions by the loss of F from IrH₃₋ₙFₙ, in the gas", "Ions by the loss of F from IrHFₙ, in the gas"], "method": {"program": "PySCF 2.15.1, with density fitting. Our own code converges most of its orbitals, by direct minimisation, moves the atoms, and does some of its sums in a faster order.", "structures": "Relaxed in ωB97X-D3(BJ) and def2-TZVP (def2-SVP on C and H past 12 atoms), with core potentials beyond Kr, and with diffuse s and p functions for an anion. Differences of its forces gave the harmonic vibrations. Hirshfeld's charges and spins rest on spherical, spin-restricted Hartree–Fock atoms in their ground configurations, with fractional fillings.", "search": "A neutral's shapes, conformers and spins were searched with the learned potential OrbMol-v2, and then with DFT. Each ion was relaxed in its likely spins, first in def2-SVP, from the neutral's structure, from forms that the potential proposed and, with up to 8 atoms, from stretched and bent ones. It's the lowest form that any start reached, even if its bonds changed. Other isomers weren't searched for, and may lie lower.", "energies": "Differences of single points on those structures, with all electrons and scalar relativity (X2C), in x2c-TZVPPall with diffuse s, p and d functions (on H, x2c-TZVPall with a diffuse s). Each electronic state is the lowest found in ωB97X-D3(BJ), and the other methods start from it. Open shells are unrestricted, and so is a singlet where that was found to lower it. The main method is ωB97M-V, whose VV10 term is added after convergence, and B2GP-PLYP is a double hybrid. Each species has the spin that is lowest in ωB97M-V, unless all three other functionals put another lower. PBE0, and r²SCAN more so, tend to spread a hole or an extra electron too widely, which makes such ions too stable. An anion counts only if it holds its electron, in ωB97M-V and at its own structure, since the energy of one that doesn't depends on the basis.", "CCSD(T)": "On BHandHLYP's determinant of the same state, in x2c-QZVPPall with diffuse s to f functions (on H, x2c-TZVPPall with diffuse s and p). The empty orbitals are cut to the natural ones with fillings over about 10⁻⁴, and MP2 adds the rest. The valence is correlated, with the outer core of groups 1 to 12 and the filled d shell of groups 13 and 14. It isn't extrapolated to a complete basis.", "shared_terms": "Every method's value includes the same spin–orbit shift, from two-component X2C with Boettger's screening, in a split-valence basis, with 30% exact and 70% non-collinear Slater exchange, whose spin part is scaled where a transition metal's spin would otherwise change. In tests that scaling itself lowered a state by up to 0.14 eV (2% of an ionisation energy), and which states had it isn't recorded. The shift can also miss much of a degenerate level's lowering, which matters most in small radicals of heavy metals. Adiabatic values and thresholds are for 0 K, with the same unscaled zero-point energies. Vertical ones have none. An affinity is positive where the anion lies below the neutral.", "neutrals_whose_search_was_refined_in_PBE0-D3(BJ)_in_dft": ["IrHF2", "IrF2"]}, "checks_against_measurements": ["On 24 measured vertical ionisation energies of transition metals' compounds (d⁰ and d¹⁰ halides and oxides, metallocenes and two carbonyls), ωB97M-V is off by a mean of 0.22 eV (2.3%), which passes the limit of 5% that was set beforehand, as do its trends. It had no case like this one, so this counts as unchecked.", "On 23 measured adiabatic ionisation energies of transition metals' compounds (small oxides, carbonyls, Cp compounds and three monofluorides), ωB97M-V is off by a mean of 0.22 eV (2.9%), which passes the limit of 5% that was set beforehand, as do its trends. It had no case like this one, so this counts as unchecked.", "On 36 measured adiabatic electron affinities of transition metals' compounds (mostly oxides and carbonyls, with only two halides), ωB97M-V is off by a mean of 0.20 eV (9.8%), which passes the limit of 12% that was set beforehand, as do its trends. It had no case like this one, so this counts as unchecked.", "On 14 measured vertical detachment energies (two thirds of them of metal halides' closed-shell anions), ωB97M-V is off by a mean of 0.13 eV (2.7%), but that is too few to judge. It gave no value for 1 more. Its mean signed error is -2.0%, and its largest is 0.22 eV. Its differences between related molecules are 17% off, and 5 of the 5 that are clearly not zero have the right sign. The other methods' mean errors are PBE0-D3(BJ) 11.1% on 14, r²SCAN-D4 15.0% on 14, B2GP-PLYP-D3(BJ) 5.4% on 14, CCSD(T) 1.2% on 14.", "On 16 measured thresholds of dissociative ionisation (of halomethanes, three hydrides and three carbonyls), ωB97M-V is off by a mean of 0.25 eV (2.1%), which passes the limit of 3% that was set beforehand, as do its trends. It had no case like this one, so this counts as unchecked.", "Vertical affinities and the other thresholds have no check of their own."], "check_of_the_search": "120 of these molecules, of up to 25 atoms, were drawn at random and calculated again from other starts, with twice the search. Of 63 main-group ones, 59 kept their ionisation energies and adiabatic affinity within 0.05 eV (about 0.5% of an ionisation energy), and in 1 a value changed by over 0.2 eV or only one search found the ion. Of 57 with a transition metal, 54 kept their ionisation energies and adiabatic affinity within 0.05 eV (about 0.5% of an ionisation energy), and in none a value changed by over 0.2 eV or only one search found the ion.", "check_in_a_second_code": "Psi4 1.11 repeated ωB97M-V's single points for 56 small molecules drawn at random, from its own first guess and with no search for the electronic state. Of 99 adiabatic ionisation energies and affinities, 88 agree within 0.02 eV (about 0.2% of an ionisation energy, or 1% of an affinity), and 9 differ by over 0.1 eV. In 8 of those Psi4's total energies are the higher, as they would be if it stopped in a higher state. The median difference is 0.3 meV. ", "doubts": ["Some of these results are doubtful; see the notes after them."], "ionisation": {"vertical_ionisation_energy": {"eV": {"ωB97M-V": 10.49, "PBE0-D3(BJ)": 10.37, "r²SCAN-D4": 10.25, "B2GP-PLYP-D3(BJ)": 10.47, "CCSD(T)": 10.5}, "agreement": "They agree on its sign, and span 0.25 eV (2% of ωB97M-V's).", "of_which_eV": {"spin–orbit": 0.03}}, "adiabatic_ionisation_energy": {"eV": {"ωB97M-V": 10.42, "PBE0-D3(BJ)": 10.29, "r²SCAN-D4": 10.2, "B2GP-PLYP-D3(BJ)": 10.41, "CCSD(T)": 10.45}, "agreement": "They agree on its sign, and span 0.25 eV (2% of ωB97M-V's).", "of_which_eV": {"zero-point": 0.01, "spin–orbit": 0.02}}, "the_ion's_relaxation_from_the_neutral's_structure_in_ωB97M-V_eV": -0.07, "the_orbital_that_is_emptied_in_ωB97M-V": {"percent_on": {"Ir 5d": 72, "Ir 6s": 24}, "rms_radius_Å": 1.2, "without_that_electron_it_is_a": "quartet"}}, "attachment": {"vertical_electron_affinity": {"eV": {"ωB97M-V": 2.05, "PBE0-D3(BJ)": 2.0, "r²SCAN-D4": 1.86, "B2GP-PLYP-D3(BJ)": 2.1, "CCSD(T)": 2.1}, "agreement": "They agree on its sign, and span 0.24 eV (12% of ωB97M-V's).", "of_which_eV": {"spin–orbit": -0.05}}, "adiabatic_electron_affinity": {"eV": {"ωB97M-V": 2.43, "PBE0-D3(BJ)": 2.3, "r²SCAN-D4": 2.2, "B2GP-PLYP-D3(BJ)": 2.44, "CCSD(T)": 2.45}, "agreement": "They agree on its sign, and span 0.25 eV (10% of ωB97M-V's).", "of_which_eV": {"zero-point": 0.04, "spin–orbit": -0.04}}, "anion's_vertical_detachment_energy": {"eV": {"ωB97M-V": 2.7, "PBE0-D3(BJ)": 2.64, "r²SCAN-D4": 2.5, "B2GP-PLYP-D3(BJ)": 2.8, "CCSD(T)": 2.76}, "agreement": "They agree on its sign, and span 0.30 eV (11% of ωB97M-V's).", "of_which_eV": {"spin–orbit": -0.14}}, "the_ion's_relaxation_from_the_neutral's_structure_in_ωB97M-V_eV": -0.33, "the_extra_electron's_orbital_in_the_relaxed_anion_in_ωB97M-V": {"percent_on": {"Ir 5d": 80, "F 2p": 14, "Ir 6s": 5}, "rms_radius_Å": 1.3, "without_that_electron_it_is_a": "triplet"}}, "breaking": {"a_threshold_is": "The least energy that an electron has to bring, for two parts at rest in their lowest forms. An ion can appear later than that, since no barrier or rate of breaking is calculated, and attachment happens only at the molecule's resonances, which aren't calculated either. A negative threshold means that the step gives out energy. To break a bond into neutrals or an ion pair, an electron usually has to excite the molecule first, which can take several eV more than the energy given. Only the breaks that are listed were calculated, and another, such as one within a ligand or the loss of H2 or HX, may need less.", "breaks": [{"parts": [{"species": "IrF2", "name": "iridium difluoride", "spins": {"IrF2": "quartet", "IrF2⁺": "quintet", "IrF2⁻": "triplet"}, "in_ωB97M-V_eV": {"adiabatic ionisation energy": 10.7, "adiabatic electron affinity": 2.5}}, {"species": "H", "name": "hydrogen atom", "spins": {"H": "doublet", "H⁺": "singlet", "H⁻": "singlet"}, "in_ωB97M-V_eV": {"adiabatic ionisation energy": 13.45, "adiabatic electron affinity": 0.76}}], "thresholds": [{"bond dissociation energy at 0 K": "IrHF2 → IrF2 + H", "eV": {"ωB97M-V": 2.62, "PBE0-D3(BJ)": 2.72, "r²SCAN-D4": 3.16, "B2GP-PLYP-D3(BJ)": 2.72, "CCSD(T)": 2.83}, "agreement": "They agree on its sign, and span 0.54 eV (21% of ωB97M-V's).", "of_which_eV": {"zero-point": -0.19, "spin–orbit": -0.26}}, {"dissociative ionisation": "e⁻ + IrHF2 → IrF2⁺ + H + 2 e⁻", "eV": {"ωB97M-V": 13.32, "PBE0-D3(BJ)": 13.18, "r²SCAN-D4": 13.26, "B2GP-PLYP-D3(BJ)": 13.28, "CCSD(T)": 13.35}, "agreement": "They agree on its sign, and span 0.17 eV (1% of ωB97M-V's).", "of_which_eV": {"zero-point": -0.19, "spin–orbit": -0.21}, "dissociation_energy_of_IrHF2⁺_into_these_in_ωB97M-V_eV": 2.9}, {"dissociative ionisation": "e⁻ + IrHF2 → IrF2 + H⁺ + 2 e⁻", "eV": {"ωB97M-V": 16.07, "PBE0-D3(BJ)": 16.36, "r²SCAN-D4": 16.76, "B2GP-PLYP-D3(BJ)": 16.3, "CCSD(T)": 16.43}, "agreement": "They agree on its sign, and span 0.69 eV (4% of ωB97M-V's).", "of_which_eV": {"zero-point": -0.19, "spin–orbit": -0.26}, "dissociation_energy_of_IrHF2⁺_into_these_in_ωB97M-V_eV": 5.65}, {"dissociative attachment": "e⁻ + IrHF2 → IrF2⁻ + H", "eV": {"ωB97M-V": 0.12, "PBE0-D3(BJ)": 0.17, "r²SCAN-D4": 0.35, "B2GP-PLYP-D3(BJ)": 0.0, "CCSD(T)": 0.04}, "agreement": "They leave its sign open, as one is within 0.05 eV of zero, and span 0.35 eV (292% of ωB97M-V's).", "of_which_eV": {"zero-point": -0.21, "spin–orbit": 0.03}, "dissociation_energy_of_IrHF2⁻_into_these_in_ωB97M-V_eV": 2.55}, {"dissociative attachment": "e⁻ + IrHF2 → IrF2 + H⁻", "eV": {"ωB97M-V": 1.86, "PBE0-D3(BJ)": 2.14, "r²SCAN-D4": 2.48, "B2GP-PLYP-D3(BJ)": 2.21, "CCSD(T)": 2.1}, "agreement": "They agree on its sign, and span 0.62 eV (33% of ωB97M-V's).", "of_which_eV": {"zero-point": -0.19, "spin–orbit": -0.26}, "dissociation_energy_of_IrHF2⁻_into_these_in_ωB97M-V_eV": 4.29}, {"ion pair": "e⁻ + IrHF2 → IrF2⁺ + H⁻ + e⁻", "eV": {"ωB97M-V": 12.56, "PBE0-D3(BJ)": 12.59, "r²SCAN-D4": 12.59, "B2GP-PLYP-D3(BJ)": 12.77, "CCSD(T)": 12.63}, "agreement": "They agree on its sign, and span 0.21 eV (2% of ωB97M-V's).", "of_which_eV": {"zero-point": -0.19, "spin–orbit": -0.21}}]}, {"parts": [{"species": "IrHF", "name": "fluorohydridoiridium", "spins": {"IrHF": "doublet", "IrHF⁺": "triplet", "IrHF⁻": "triplet"}, "in_ωB97M-V_eV": {"adiabatic ionisation energy": 9.39, "adiabatic electron affinity": 2.57}}, {"species": "F", "name": "fluorine atom", "spins": {"F": "doublet", "F⁺": "triplet", "F⁻": "singlet"}, "in_ωB97M-V_eV": {"adiabatic ionisation energy": 17.43, "adiabatic electron affinity": 3.34}}], "thresholds": [{"bond dissociation energy at 0 K": "IrHF2 → IrHF + F", "eV": {"ωB97M-V": 4.69, "PBE0-D3(BJ)": 4.73, "r²SCAN-D4": 5.06, "B2GP-PLYP-D3(BJ)": 4.72, "CCSD(T)": 4.76}, "agreement": "They agree on its sign, and span 0.37 eV (8% of ωB97M-V's).", "of_which_eV": {"zero-point": -0.08, "spin–orbit": -0.23}}, {"dissociative ionisation": "e⁻ + IrHF2 → IrHF⁺ + F + 2 e⁻", "eV": {"ωB97M-V": 14.08, "PBE0-D3(BJ)": 14.06, "r²SCAN-D4": 14.36, "B2GP-PLYP-D3(BJ)": 14.14, "CCSD(T)": 14.16}, "agreement": "They agree on its sign, and span 0.30 eV (2% of ωB97M-V's).", "of_which_eV": {"zero-point": -0.06, "spin–orbit": -0.22}, "dissociation_energy_of_IrHF2⁺_into_these_in_ωB97M-V_eV": 3.65}, {"dissociative ionisation": "e⁻ + IrHF2 → IrHF + F⁺ + 2 e⁻", "eV": {"ωB97M-V": 22.12, "PBE0-D3(BJ)": 22.16, "r²SCAN-D4": 22.58, "B2GP-PLYP-D3(BJ)": 22.09, "CCSD(T)": 22.09}, "agreement": "They agree on its sign, and span 0.49 eV (2% of ωB97M-V's).", "of_which_eV": {"zero-point": -0.08, "spin–orbit": -0.23}, "dissociation_energy_of_IrHF2⁺_into_these_in_ωB97M-V_eV": 11.7}, {"dissociative attachment": "e⁻ + IrHF2 → IrHF⁻ + F", "eV": {"ωB97M-V": 2.12, "PBE0-D3(BJ)": 2.22, "r²SCAN-D4": 2.46, "B2GP-PLYP-D3(BJ)": 2.1, "CCSD(T)": 2.12}, "agreement": "They agree on its sign, and span 0.36 eV (17% of ωB97M-V's).", "of_which_eV": {"zero-point": -0.09, "spin–orbit": -0.26}, "dissociation_energy_of_IrHF2⁻_into_these_in_ωB97M-V_eV": 4.55}, {"dissociative attachment": "e⁻ + IrHF2 → IrHF + F⁻", "eV": {"ωB97M-V": 1.36, "PBE0-D3(BJ)": 1.51, "r²SCAN-D4": 1.77, "B2GP-PLYP-D3(BJ)": 1.37, "CCSD(T)": 1.42}, "agreement": "They agree on its sign, and span 0.41 eV (30% of ωB97M-V's).", "of_which_eV": {"zero-point": -0.08, "spin–orbit": -0.23}, "dissociation_energy_of_IrHF2⁻_into_these_in_ωB97M-V_eV": 3.79}, {"ion pair": "e⁻ + IrHF2 → IrHF⁺ + F⁻ + e⁻", "eV": {"ωB97M-V": 10.74, "PBE0-D3(BJ)": 10.84, "r²SCAN-D4": 11.07, "B2GP-PLYP-D3(BJ)": 10.78, "CCSD(T)": 10.82}, "agreement": "They agree on its sign, and span 0.33 eV (3% of ωB97M-V's).", "of_which_eV": {"zero-point": -0.06, "spin–orbit": -0.22}}]}], "notes": ["In ωB97M-V the lowest dissociative ionisation here is e⁻ + IrHF2 → IrF2⁺ + H + 2 e⁻, at 13.32 eV. It's the lowest in the other methods too.", "In ωB97M-V the lowest dissociative attachment here is e⁻ + IrHF2 → IrF2⁻ + H, at 0.12 eV. It's the lowest in the other methods too."]}, "structures": [{"species": "IrHF2", "spin": "triplet", "⟨S²⟩_in_ωB97M-V": 2.01, "spins_relaxed": ["singlet", "triplet"], "electronic_energies_of_other_low_spins_over_this_one_eV": {"singlet": {"ωB97M-V": 0.29, "PBE0-D3(BJ)": 0.3, "r²SCAN-D4": 0.29, "B2GP-PLYP-D3(BJ)": 0.33, "note": "This is a mixture of spins (⟨S²⟩ is 0.88 in ωB97M-V), so the pure singlet's gap may differ much. It's probably about twice as large."}}, "in_ωB97X-D3(BJ)": {"parts": [{"part": "Ir", "count": 1, "Hirshfeld_charge_e": 0.37, "Hirshfeld_spin": 1.57}, {"part": "H", "count": 1, "distances_Å": {"Ir–H": 1.546}, "Hirshfeld_charge_e": 0.04, "Hirshfeld_spin": 0.0}, {"part": "F", "count": 2, "distances_Å": {"Ir–F": 1.84}, "Hirshfeld_charge_e": -0.2, "Hirshfeld_spin": 0.22}], "angles_degrees": {"F–Ir–F": [170], "F–Ir–H": [95]}, "zero_point_energy_eV": 0.3, "harmonic_wavenumbers_cm⁻¹": "181 223 612 703 705 2417", "atoms_Å": "Ir 0.000 0.000 0.000; H -0.390 0.776 -1.279; F -1.630 0.228 0.824; F 1.708 -0.388 -0.565"}}, {"species": "IrHF2⁺", "spin": "quartet", "⟨S²⟩_in_ωB97M-V": 3.76, "spins_relaxed": ["doublet", "quartet"], "electronic_energies_of_other_low_spins_over_this_one_eV": {"doublet": {"ωB97M-V": 0.34, "PBE0-D3(BJ)": 0.4, "r²SCAN-D4": 0.27, "B2GP-PLYP-D3(BJ)": 0.45, "note": "This is a mixture of spins (⟨S²⟩ is 1.42 in ωB97M-V), so the pure doublet's gap may differ much."}}, "starts_relaxed": {"by the learned potential": 42, "by DFT": 15}, "in_ωB97X-D3(BJ)": {"parts": [{"part": "Ir", "count": 1, "Hirshfeld_charge_e": 1.0, "Hirshfeld_spin": 2.34}, {"part": "H", "count": 1, "distances_Å": {"Ir–H": 1.55}, "Hirshfeld_charge_e": 0.14, "Hirshfeld_spin": 0.01}, {"part": "F", "count": 2, "distances_Å": {"Ir–F": 1.803}, "Hirshfeld_charge_e": -0.07, "Hirshfeld_spin": 0.33}], "angles_degrees": {"F–Ir–F": [173], "F–Ir–H": [94]}, "zero_point_energy_eV": 0.31, "harmonic_wavenumbers_cm⁻¹": "159 191 684 783 797 2390", "atoms_Å": "Ir 0.000 0.000 0.000; H -0.464 0.572 -1.363; F -1.605 0.259 0.780; F 1.671 -0.343 -0.585"}}, {"species": "IrHF2⁻", "spin": "doublet", "⟨S²⟩_in_ωB97M-V": 0.75, "spins_relaxed": ["doublet", "quartet"], "starts_relaxed": {"by the learned potential": 24, "by DFT": 8}, "in_ωB97X-D3(BJ)": {"parts": [{"part": "Ir", "count": 1, "Hirshfeld_charge_e": -0.14, "Hirshfeld_spin": 0.88}, {"part": "H", "count": 1, "distances_Å": {"Ir–H": 1.535}, "Hirshfeld_charge_e": -0.07, "Hirshfeld_spin": -0.01}, {"part": "F", "count": 2, "distances_Å": {"Ir–F": 1.96}, "Hirshfeld_charge_e": -0.39, "Hirshfeld_spin": 0.06}], "angles_degrees": {"F–Ir–F": [172], "F–Ir–H": [94]}, "zero_point_energy_eV": 0.263, "harmonic_wavenumbers_cm⁻¹": "163 206 402 528 549 2392", "atoms_Å": "Ir 0.000 0.000 0.000; H -0.505 0.410 -1.391; F -1.735 0.291 0.864; F 1.824 -0.363 -0.619"}}], "notes_on_the_results": {"doubts": ["ωB97M-V is 0.35 eV from CCSD(T) for e⁻ + IrHF2 → IrF2 + H⁺ + 2 e⁻, so the main value is unsure.", "The quartet of IrHF lies too close to its doublet to be sure of its spin."]}, "run_times": ["ωB97X-D3(BJ) relaxations of a neutral species, with its vibrations, and its single points in four functionals and with spin–orbit coupling, and its ions at that structure, its Hartree–Fock orbitals and its dipole in small fields, in PySCF, 5 runs (1 to 4 atoms): 6 to 702 s each on 4 vCPUs (AMD EPYC).", "CCSD(T) in a quadruple-zeta basis, in PySCF, 15 runs (3 to 4 atoms): 102 to 438 s each on 8 vCPUs (AMD EPYC, Intel Xeon).", "search over the ions' shapes, conformers and spins, with the learned potential OrbMol-v2, 3 runs (3 to 4 atoms): 19 to 21 s each on 4 vCPUs (AMD EPYC).", "ωB97X-D3(BJ) relaxations of a cation, with its vibrations, and its single points in four functionals and with spin–orbit coupling, in PySCF, 5 runs (1 to 4 atoms): 4 to 519 s each on 4 vCPUs (AMD EPYC).", "ωB97X-D3(BJ) relaxations of an anion, with its vibrations, and its single points in four functionals and with spin–orbit coupling, in PySCF, 5 runs (1 to 4 atoms): 4 to 519 s each on 4 vCPUs (AMD EPYC).", "CCSD(T) in a quadruple-zeta basis, in PySCF, 6 runs (1 atoms): 4 to 8 s each on 4 vCPUs (AMD EPYC).", "search over shapes, conformers and spins, with the learned potential OrbMol-v2 (3 atoms): 14 s on 4 vCPUs (AMD EPYC)."]}